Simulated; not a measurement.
{"formula": "Tl4PaSe4", "space_group": "C2/m", "property": "band gap", "method": {"name": "HSE06, without phonons or spin–orbit coupling", "program": "dft", "known_error": "We have no test on such magnets, and in our tests on four magnetic dioxides of actinides HSE06 missed the measured gap by 0.3 eV on average."}, "notes": ["Whether the gap is direct is judged in the zone of the magnetic cell, which is twice as large as the crystal's primitive cell and folds its bands.", "Spin–orbit coupling, which is left out, may narrow this gap.", "In our tests on 202 insulators with thallium, it took 0.15 eV off the gap in the median, and up to 1.0.", "HSE06 with spin–orbit coupling isn't set up here for magnets.", "The remaining notes are on the crystal's structure and ground state.", "Few compounds of Pa have been made, so a missing competing phase is likelier than usual.", "A partly filled 5f shell has several states in r²SCAN, and a calculation can end in one that is up to 0.1 eV per atom above the lowest, with another gap and another ranking of the magnetic orders.", "r²SCAN puts the filled 5f levels of protactinium too high and the empty ones too low, so the real gap may be much wider than r²SCAN's.", "The ground state's two gaps alone don't show whether spin–orbit coupling has inverted the bands.", "r²SCAN+rVV10 can choose the wrong magnetic order, or give one to a crystal that really has none."], "caution": "The crystal's structure or ground state is in some doubt; see the notes after the results.", "structure": {"cell": {"a": 14.08, "b": 4.282, "c": 10.658, "beta": 120.97}, "sites": [["Tl", "4i", 0.187, 0, 0.7552], ["Tl", "4i", 0.4208, 0, 0.6], ["Pa", "2a", 0, 0, 0], ["Se", "4i", 0.1733, 0, 0.298], ["Se", "4i", 0.3901, 0, 0.0584]], "relaxed_in": "r²SCAN+rVV10", "starting_structure": "a calculated one from the Alexandria database"}, "values": {"band_gap_eV": 1.78, "gap_type": "indirect, but nearly direct", "least_direct_gap_eV": 1.8, "band_gap_with_spin_orbit_eV": null}, "ground_state": {"method": "r²SCAN+rVV10", "program": "dft", "energy_above_hull_meV_per_atom": 0, "band_gap_eV": 0.5, "band_gap_with_spin_orbit_eV": 0.27, "magnetic_order": "antiferromagnetic"}, "notes_on_the_results": {"notes": ["The remaining notes are on the crystal's structure and ground state.", "The ground state's moments on protactinium are the spins alone, without the orbital moments that spin–orbit coupling brings. The real moments on protactinium, and their order, may be quite different, or they may vanish."]}, "run_times": {"this_property": ["HSE06 single point with band energies, 2 runs (18 atoms, 18 k-points, bands at 11 k-points, spin-polarised): 16 min each on 32 vCPUs (Intel Xeon).", "PBEsol+U single point, 2 runs (18 atoms, 6 k-points, spin-polarised): 20 s to 4.1 min each on 4 vCPUs (Intel Xeon).", "PBEsol+U search for the lowest filling of the orbitals (18 atoms, 6 k-points, spin-polarised, light settings): 6.1 min on 4 vCPUs (Intel Xeon).", "Together these used 18 vCPU-hours."]}}